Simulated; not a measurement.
{"formula": "CaHfGe2O7", "space_group": "C2", "property": "orbital make-up of the electronic states", "method": {"name": "r²SCAN, with Löwdin's projections of the states", "program": "our DFT code", "known_error": "In our tests on 61 crystals, our DFT code and VASP agreed within 0.05 eV on a centre and 1 point on a share nine times in ten, but another choice of orbitals often changes a share by 10 to 60% of itself, and typically moves a centre by 0.1 eV, or by 0.3 for an early metal's d and 0.7 for a metal's p."}, "notes": ["Our DFT code projects the states on free atoms' orbitals, made orthogonal by Löwdin's method, and our own script averages over energy, so counts and shares are approximate.", "A shell's centre is the mean energy of the middle 80% of its filled states, over all its element's atoms, and its marks are the means around their 10% and 90% points. Its count includes its share of the bonds, so a formally empty shell has one too.", "What a shell has below the lowest energy that is counted, as in the 2s bands of N, O and F, is left out, so its count can be short.", "Energies are from the valence-band top, and states are counted down to −12 eV, or −17 for Ge 4s. A shell may have gaps between its marks, so its centre is a mean and needn't be a level. Weight in a distant band can pull a mark far out, and the centre too.", "The shares of the highest filled and the lowest empty state are means over any states that are degenerate with them. Those within 0.3 eV can differ, since a flatter band nearby can outweigh that state.", "The empty d shell of Ca is projected on for the shares, and not for the counts.", "The d shell of Ca is wide enough to take in part of the neighbours' states, so its weight in the filled states can be too high.", "These states are calculated without spin–orbit coupling, which would split Hf 5d.", "The remaining notes are on the crystal's structure and ground state.", "The gap in r²SCAN is typically 20 to 30% too narrow, by our tests."], "caution": "Some of these results are doubtful; see the notes after them.", "values": {"filled_shells": {"Hf 5d": {"electrons_per_atom": 1.7, "centre_eV": -2.9, "lower_mark_eV": -5.1, "upper_mark_eV": -1.2}, "Ge 4s": {"electrons_per_atom": 0.5, "centre_eV": -6.82, "lower_mark_eV": -7.6, "upper_mark_eV": -5.2}, "Ge 4p": {"electrons_per_atom": 1.0, "centre_eV": -3.73, "lower_mark_eV": -5.0, "upper_mark_eV": -2.0}, "O 2p": {"electrons_per_atom": 5.1, "centre_eV": -1.96, "lower_mark_eV": -4.9, "upper_mark_eV": -0.4}}, "shares_within_0.3_eV_of_the_valence_band_top_percent": {"O 2p": 97, "Ca 3d": 1, "the rest": 2}, "shares_within_0.3_eV_of_the_conduction_band_bottom_percent": {"Ge 4s": 21, "O 2p": 11, "Ge 4p": 2, "Ca 3d": 1, "Hf 5d": 1, "the rest": 64}, "shares_of_the_highest_filled_state_percent": {"O 2p": 98, "Ca 3d": 1, "the rest": 1}, "shares_of_the_lowest_empty_state_percent": {"Ge 4s": 20, "O 2p": 9, "Ge 4p": 1, "Ca 3d": 1, "the rest": 68}}, "structure": {"cell": {"a": 6.995, "b": 8.765, "c": 4.871, "beta": 101.55}, "sites": [["Ca", "2a", 0, 0, 0], ["Hf", "2a", 0, 0.6055, 0], ["Ge", "4c", 0.2196, 0.2814, 0.42], ["O", "2b", 0, 0.2098, 0.5], ["O", "4c", 0.1109, 0.7907, 0.2673], ["O", "4c", 0.1874, 0.4514, 0.2303], ["O", "4c", 0.2299, 0.6336, 0.7959]], "relaxed_in": "r²SCAN", "starting_structure": "a calculated one from the Open Quantum Materials Database"}, "ground_state": {"method": "r²SCAN", "program": "our DFT code", "energy_above_hull_meV_per_atom": 0, "magnetic_order": "none"}, "notes_on_the_results": {"notes": ["The rest of the states lies in shells that aren't named, such as most elements' outer s, or in no orbital, as between the atoms. At the conduction-band bottom it is so large that the named shells are a poor description. Most metals' empty p shells aren't projected on, so their neighbours' counts and shares take in part of that weight."]}, "run_times": {"this_property": ["Our DFT code, r²SCAN single point with density of states, 2 runs (11 atoms, 150 k-points, 1,452-point k-mesh for the density of states): 37 to 40 s each on 16 vCPUs (AMD EPYC).", "Of these, the runs added for the analysis of the shells (methods run: r²SCAN) used 9.9 vCPU-minutes.", "Of these, the runs added for the analysis of the band edges (methods run: r²SCAN) used 11 vCPU-minutes.", "A calculation may also rest on runs that weren't added for it."]}}